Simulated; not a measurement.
{"formula": "Ti3VZn2", "space_group": "P4/mmm", "property": "magnetic ground state among collinear orders", "method": {"name": "r²SCAN", "program": "dft", "known_error": "On metals of V to Ni other than oxides and halides in our tests, it told rightly whether a magnet has a net moment or is an antiferromagnet in 82 of 96, made strong magnets' net moments 14% too large on average, and gave moments to 13 of 22 that have no magnetic order. Its competing phases and elements may have used any of our builds. Put on one zero, their energies agreed within 0.13 meV per atom in nine of ten, but about one magnetic run in fifty ended in another state."}, "notes": ["The moments are spins alone, and a site's is that within a sphere whose radius is about 0.4 of its atom's shortest bond.", "A label such as Ti1 counts that element's sites, in the structure's order.", "Plain r²SCAN's moments in the antiferromagnetic metals that we tested were about right where the measured ones are large, but 1 to 2 μB too high where those are about 2 μB or less. Plain r²SCAN also gives moments, small or large, to many metals that have no magnetic order."], "caution": "Some of these results are doubtful; see the notes after them.", "structure": {"cell": {"a": 3.149, "c": 9.435}, "sites": [["Ti", "1a", 0, 0, 0], ["Ti", "2g", 0, 0, 0.3329], ["V", "1d", 0.5, 0.5, 0.5], ["Zn", "2h", 0.5, 0.5, 0.1688]], "relaxed_in": "r²SCAN", "starting_structure": "a calculated one from the Alexandria database"}, "values": {"magnetic_order": "antiferromagnetic", "kind_of_order_is_decided_in_this_method": true, "net_moment_μB_per_formula_unit": 0.0, "site_moments_μB": {"Ti1": [0.58, -0.58], "Ti2": [0.03, -0.03], "V": [1.91, -1.91]}, "list_of_orders": [{"order": "the ground state's order (spins opposed in half of the Ti1–Ti1 pairs at 3.14 Å, all of the V–V pairs at 3.14 Å, all of the Ti1–Ti1 pairs at 4.44 Å and half of the Ti1–V pairs at 5.25 Å)", "energy_meV_per_magnetic_atom": -31}, {"order": "spins opposed in none of the Ti1–Ti1 pairs at 3.14 Å, all of the V–V pairs at 3.14 Å, none of the Ti1–Ti1 pairs at 4.44 Å and half of the Ti1–V pairs at 5.25 Å", "energy_meV_per_magnetic_atom": -21}, {"order": "spins opposed in half of the Ti1–Ti1 pairs at 3.14 Å, all of the V–V pairs at 3.14 Å, half of the Ti1–Ti1 pairs at 4.44 Å and half of the Ti1–V pairs at 5.25 Å (0.2 μB on Ti)", "energy_meV_per_magnetic_atom": -18.7}, {"order": "parallel spins", "energy_meV_per_magnetic_atom": 0}]}, "ground_state": {"method": "r²SCAN", "program": "dft", "energy_above_hull_meV_per_atom": 3}, "notes_on_the_results": {"notes": ["By their coarse meshes of k-points, the list's energies can be several meV off.", "Spins are opposed in all of the V–V pairs at 3.15 Å and in none at 4.45 Å. The spins form alternating (110) layers, 2.2 Å apart.", "This is the lowest state found from ten collinear starts. The list's distances and energies, per V, are from rougher runs with fewer k-points, on the structure relaxed from parallel spins. With the two compared states relaxed and with the full k-points, this state lies 69 meV per V below parallel spins. The list leaves out further states, from −17.6 up.", "In its magnetic order, a distortion strains the crystal by up to 1.7%, which is averaged out in the structure that is given."]}}